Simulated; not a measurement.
{"formula": "Te2Se", "space_group": "P6_3/mmc", "property": "orbital make-up of the electronic states", "method": {"name": "r²SCAN+rVV10, with Löwdin's projections of the states", "program": "our DFT code", "known_error": "In our tests on 61 crystals, our DFT code and VASP agreed within 0.05 eV on a centre and 1 point on a share nine times in ten, but another choice of orbitals often changes a share by 10 to 60% of itself, and typically moves a centre by 0.1 eV, or by 0.3 for an early metal's d and 0.7 for a metal's p."}, "notes": ["Our DFT code projects the states on free atoms' orbitals, made orthogonal by Löwdin's method, and our own script averages over energy, so counts and shares are approximate.", "A shell's centre is the mean energy of the middle 80% of its filled states, over all its element's atoms, and its marks are the means around their 10% and 90% points. Its count includes its share of the bonds, so a formally empty shell has one too.", "Energies are from the Fermi level, and states are counted down to −17 eV. A shell may have gaps between its marks, so its centre is a mean and needn't be a level. Weight in a distant band can pull a mark far out, and the centre too.", "Densities of states are of both spins, and are converged to about 5%, except beside narrow peaks and in dips. Those at the Fermi level are averaged over about 0.1 eV, so beside a steep edge they take in its tail.", "The rest of the states lies in shells that aren't named, such as most elements' outer s, or in no orbital, as between the atoms.", "These states are calculated without spin–orbit coupling, which would split Se 4p and Te 5p."], "caution": "The crystal's structure or ground state is in some doubt; see the notes after the results.", "structure": {"cell": {"a": 4.103, "c": 11.698}, "sites": [["Te", "4f", "1/3", "2/3", 0.0802], ["Se", "2b", 0, 0, 0.25]], "relaxed_in": "r²SCAN+rVV10", "starting_structure": "a calculated one from the Alexandria database"}, "values": {"filled_shells": {"Te 5s": {"electrons_per_atom": 2.0, "centre_eV": -11.83, "lower_mark_eV": -14.1, "upper_mark_eV": -6.3}, "Te 5p": {"electrons_per_atom": 3.8, "centre_eV": -3.9, "lower_mark_eV": null, "upper_mark_eV": -1.2}, "Se 4p": {"electrons_per_atom": 4.4, "centre_eV": -2.81, "lower_mark_eV": -5.9, "upper_mark_eV": -0.6}}, "states_at_the_fermi_level_per_eV_per_atom": 0.088, "mean_states_per_eV_per_atom_in_ranges_from_the_fermi_level": {"−1.5 to 0 eV": 0.53, "−0.3 to 0 eV": 0.12, "0 to 0.3 eV": 0.24, "0 to 1.5 eV": 0.58}, "shares_at_the_fermi_level_percent": {"Te 5p": 64, "Se 4p": 29, "Te 5s": 4, "the rest": 3}, "states_at_the_fermi_level_per_eV_per_atom_of_its_element": {"Te 5s": 0.005, "Te 5p": 0.085, "Se 4p": 0.077}}, "ground_state": {"method": "r²SCAN+rVV10", "program": "our DFT code", "energy_above_hull_meV_per_atom": 121, "magnetic_order": "none"}, "notes_on_the_results": {"notes": ["Part of Te 5p lies far down, among the s bands, which pull its lower mark down to −7.8 eV, so that isn't given as a value.", "Within 1.5 eV of the Fermi level the density of states, per eV and atom and averaged over about 0.1 eV, is highest (0.80) at +0.45 eV. Within 1.5 eV of the Fermi level it is lowest (0.048) at −0.05 eV.", "The remaining notes are on the crystal's structure and ground state.", "The crystal lies 121 meV per atom above another structure of this formula, one from our own calculations in space group C2, whose strongest bonds, judged by their lengths, form chains.", "The ground state's bands, in r²SCAN+rVV10, touch or overlap only slightly, and that functional can close a real gap.", "Spin–orbit coupling takes the ground state's density of states at the Fermi level from 0.09 to 0.12 per eV per atom."]}, "run_times": {"this_property": ["Our DFT code, r²SCAN+rVV10 single point with density of states (6 atoms, 300 k-points, 2,166-point k-mesh for the density of states): 12 s on 16 vCPUs (Intel Xeon)."]}}